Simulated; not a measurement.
{"material": "Ni(111) on Ni₂Si(100) (Co₂Si structure)", "family": "metal films on ceramics with which they would react", "design": {"metal": "Ni(111)", "substrate": "Ni2Si(100)"}, "interface": "Ni(111) on Ni₂Si(100) (Co₂Si structure)", "metal_structure": "fcc", "model": "A clean film on a clean face, at 0 K. It is strained to a common cell with at least six of its atoms to a layer, and never to a smaller one or a multiple of that, even where the two lattices match, so it usually meets the face at many different sites. The work of adhesion is the work to part them, or twice the metal's surface energy if that is less. The contact angle follows from it by the Young–Dupré equation.", "method": "r²SCAN+rVV10 with PAW at 450 eV, in the DFT code. The learned potential PET-MAD searched for the face's reconstruction and the film's placing, and DFT relaxed the lowest that it found, with the ceramic's lower half held and the film's outer layers rigid. There is no dipole correction. Each material's crystal and surface energy, and an insulator's band edges, were calculated once beforehand, and aren't among this design's timed runs.", "check_against_measurements": {"summary": "This method failed its check. On 45 pairs that would react, changes in the work of adhesion were 1.3 J/m² from those of liquid drops, mostly read at second hand, where 0.45 was allowed and predicting none gives 0.94. Under half of the large changes had the right sign. The drops' works were divided by 0.78, for temperature. A real drop lies on the products of its reaction, while this film lies on the unreacted crystal. The angle was not scored, and the height and any barrier are unchecked.", "properties": {}}, "warnings": ["The pair was screened for reactions by a potential with no spin, which can miss this metal's."], "work_of_adhesion_J_per_m2": 3.7, "work_to_part_J_per_m2": 3.7, "work_to_part_before_sides_relax_J_per_m2": 4.37, "work_to_part_by_PET_MAD_J_per_m2": 3.46, "given_back_as_sides_relax_J_per_m2": {"film": 0.48, "ceramic": 0.18}, "contact_angle_degrees": 60, "metal_surface_energy_J_per_m2": 2.47, "ceramic_surface_energy_mean_of_both_faces_J_per_m2": 2.29, "first_layer_above_highest_ceramic_atom_angstrom": 1.62, "first_layer_to_nearest_ceramic_atom": {"Ni–Ni": {"least_angstrom": 2.18, "mean_angstrom": 2.42, "film_atoms": 20, "film_atoms_near_the_least": 17, "near_means_within_angstrom": 0.35}, "Ni–Si": {"least_angstrom": 2.25, "mean_angstrom": 2.52, "film_atoms": 20, "film_atoms_near_the_least": 15, "near_means_within_angstrom": 0.35}}, "in_the_top_angstrom_of_a_cell_of_the_bare_face": "2 Ni and 2 Si", "area_angstrom2": 103.4, "film_principal_strains": [0.0507, -0.0546], "angle_as_laid_between_film_shortest_in_plane_bond_and_face_shortest_repeat_degrees": 17.5, "k_mesh": [3, 3, 1], "crystals": ["Ni₂Si is indexed in Pnma, with a = 4.908 Å, b = 3.693 Å, c = 6.997 Å, as DFT relaxed it. It started from the Crystallography Open Database's entry 2310985, which PET-MAD relaxed first."], "structure_relaxed_by_PET_MAD": {"cell_angstrom": [[7.386, 6.997, 0.0], [-7.386, 6.997, 0.0], [0.0, 0.0, 27.686]], "elements": ["Ni", "Ni", "Ni", "Ni", "Ni", "Ni", "Ni", "Ni", "Si", "Si", "Si", "Si", "Si", "Si", "Si", "Si", "Ni", "Ni", "Ni", "Ni", "Ni", "Ni", "Ni", "Ni", "Ni", "Ni", "Ni", "Ni", "Ni", "Ni", "Ni", "Ni", "Si", "Si", "Si", "Si", "Si", "Si", "Si", "Si", "Ni", "Ni", "Ni", "Ni", "Ni", "Ni", "Ni", "Ni", "Ni", "Ni", "Ni", "Ni", "Ni", "Ni", "Ni", "Ni", "Si", "Si", "Si", "Si", "Si", "Si", "Si", "Si", "Ni", "Ni", "Ni", "Ni", "Ni", "Ni", "Ni", "Ni", "Ni", "Ni", "Ni", "Ni", "Ni", "Ni", "Ni", "Ni", "Si", "Si", "Si", "Si", "Si", "Si", "Si", "Si", "Ni", "Ni", "Ni", "Ni", "Ni", "Ni", "Ni", "Ni", "Ni", "Ni", "Ni", "Ni", "Ni", "Ni", "Ni", "Ni", "Ni", "Ni", "Ni", "Ni", "Ni", "Ni", "Ni", "Ni", "Ni", "Ni", "Ni", "Ni", "Ni", "Ni", "Ni", "Ni", "Ni", "Ni", "Ni", "Ni", "Ni", "Ni", "Ni", "Ni", "Ni", "Ni", "Ni", "Ni", "Ni", "Ni", "Ni", "Ni", "Ni", "Ni", "Ni", "Ni", "Ni", "Ni", "Ni", "Ni", "Ni", "Ni", "Ni", "Ni", "Ni", "Ni", "Ni", "Ni", "Ni", "Ni", "Ni", "Ni", "Ni", "Ni", "Ni", "Ni", "Ni", "Ni", "Ni", "Ni", "Ni", "Ni", "Ni", "Ni", "Ni", "Ni", "Ni", "Ni", "Ni", "Ni", "Ni", "Ni"], "positions_angstrom": [[-2.773, 9.152, 5.5], [0.921, 2.156, 5.5], [0.921, 9.152, 5.5], [4.614, 9.152, 5.5], [4.614, 6.636, 6.156], [0.921, 6.636, 6.156], [-6.466, 6.636, 6.156], [-2.772, 6.636, 6.156], [-2.772, 11.343, 6.143], [0.921, 4.346, 6.143], [0.921, 11.343, 6.143], [-2.772, 4.346, 6.143], [-0.926, 7.923, 6.118], [-4.619, 7.923, 6.118], [2.767, 7.923, 6.118], [-0.926, 0.926, 6.118], [-0.926, 10.128, 6.807], [2.768, 3.131, 6.807], [2.768, 10.128, 6.807], [-0.926, 3.131, 6.807], [-0.926, 12.535, 7.31], [2.768, 5.539, 7.31], [-4.619, 5.539, 7.31], [-0.926, 5.539, 7.31], [-2.772, 8.48, 7.817], [0.922, 1.484, 7.817], [0.922, 8.48, 7.817], [4.615, 8.48, 7.817], [-2.771, 10.957, 8.434], [0.922, 3.96, 8.434], [0.922, 10.957, 8.434], [-2.771, 3.96, 8.434], [4.614, 6.26, 8.528], [0.921, 6.26, 8.528], [-6.465, 6.26, 8.528], [-2.772, 6.26, 8.528], [-0.924, 9.693, 9.004], [2.769, 2.696, 9.004], [2.769, 9.693, 9.004], [-0.924, 2.696, 9.004], [-0.925, 7.434, 9.233], [-4.618, 7.434, 9.233], [2.768, 7.434, 9.233], [6.461, 7.434, 9.233], [-0.923, 11.942, 9.813], [2.77, 4.945, 9.813], [-4.616, 4.945, 9.813], [-0.923, 4.945, 9.813], [-2.765, 9.068, 10.286], [0.924, 2.019, 10.289], [0.917, 9.06, 10.295], [4.613, 9.058, 10.298], [4.623, 6.565, 10.79], [0.908, 6.568, 10.826], [-6.459, 6.55, 10.786], [-2.779, 6.567, 10.772], [-2.764, 11.286, 11.124], [0.922, 4.268, 10.99], [0.922, 11.284, 11.088], [-2.766, 4.287, 11.114], [-0.946, 7.771, 11.518], [-4.62, 7.733, 11.535], [2.776, 7.774, 11.515], [6.465, 7.755, 11.53], [-0.936, 10.038, 11.807], [2.765, 3.014, 11.751], [2.776, 10.045, 11.79], [-0.912, 3.013, 11.752], [-0.921, 12.573, 12.212], [2.789, 5.547, 12.17], [-4.585, 5.528, 12.202], [-0.996, 5.571, 12.223], [-2.782, 8.42, 12.74], [0.92, 1.357, 12.795], [0.912, 8.444, 12.744], [4.607, 8.396, 12.774], [-2.815, 10.774, 13.379], [0.915, 3.84, 13.192], [0.899, 10.89, 13.31], [-2.66, 3.823, 13.36], [4.583, 6.065, 13.864], [0.897, 6.166, 13.599], [0.953, 13.114, 14.126], [-2.717, 6.031, 14.097], [-0.894, 9.719, 14.194], [2.635, 2.526, 14.11], [2.734, 9.514, 14.087], [-0.763, 2.692, 14.212], [-0.969, 7.44, 14.056], [-4.563, 7.278, 13.974], [2.753, 7.289, 13.997], [6.44, 7.415, 14.1], [-0.967, 11.967, 14.481], [2.664, 4.818, 14.416], [-4.595, 4.717, 14.442], [-0.754, 4.967, 14.522], [-3.648, 9.745, 16.064], [-1.119, 6.469, 16.304], [-1.366, 8.889, 16.211], [-1.871, 11.297, 16.395], [1.419, 3.448, 15.971], [1.14, 5.969, 15.968], [0.908, 8.463, 15.302], [0.455, 10.785, 16.043], [0.018, 13.244, 16.243], [3.369, 5.213, 16.438], [2.914, 7.649, 16.311], [2.683, 10.083, 16.272], [2.23, 12.67, 16.35], [-5.552, 8.057, 16.045], [5.128, 6.768, 16.1], [4.691, 9.104, 15.333], [-2.902, 4.797, 16.119], [-3.272, 7.303, 16.071], [-0.479, 1.576, 16.228], [-0.812, 3.863, 16.442], [-4.193, 8.397, 18.131], [-1.588, 5.215, 18.246], [-1.97, 7.669, 18.212], [-2.352, 10.064, 18.251], [0.98, 2.159, 18.112], [0.661, 4.636, 18.13], [0.285, 7.093, 18.096], [-0.092, 9.494, 18.139], [-0.457, 11.894, 18.208], [2.821, 3.805, 18.193], [2.455, 6.332, 18.249], [2.095, 8.787, 18.212], [1.745, 11.22, 18.198], [1.364, 13.725, 18.228], [4.712, 5.614, 18.27], [4.333, 8.088, 18.125], [3.981, 10.514, 18.184], [-3.777, 5.974, 18.204], [6.509, 7.32, 18.226], [-1.257, 2.715, 18.299], [-4.68, 7.103, 20.185], [-2.095, 3.954, 20.185], [-2.464, 6.403, 20.185], [-2.834, 8.852, 20.185], [0.49, 0.806, 20.185], [0.121, 3.255, 20.185], [-0.249, 5.704, 20.185], [-0.618, 8.152, 20.185], [-0.987, 10.601, 20.185], [2.337, 2.555, 20.185], [1.967, 5.004, 20.185], [1.598, 7.453, 20.185], [1.229, 9.902, 20.185], [0.859, 12.35, 20.185], [4.183, 4.304, 20.185], [3.814, 6.753, 20.185], [3.445, 9.202, 20.185], [3.075, 11.651, 20.185], [6.03, 6.053, 20.185], [5.661, 8.502, 20.185], [-3.696, 9.902, 22.186], [-1.11, 6.753, 22.186], [-1.48, 9.202, 22.186], [-1.849, 11.651, 22.186], [1.475, 3.604, 22.186], [1.106, 6.053, 22.186], [0.736, 8.502, 22.186], [0.367, 10.951, 22.186], [-0.002, 13.4, 22.186], [3.322, 5.354, 22.186], [2.952, 7.802, 22.186], [2.583, 10.251, 22.186], [2.214, 12.7, 22.186], [-5.542, 8.152, 22.186], [5.168, 7.103, 22.186], [4.799, 9.552, 22.186], [-2.957, 5.004, 22.186], [-3.326, 7.453, 22.186], [-0.372, 1.855, 22.186], [-0.741, 4.304, 22.186]]}, "structure_relaxed_by_DFT": {"cell_angstrom": [[7.386, 6.997, 0.0], [-7.386, 6.997, 0.0], [0.0, 0.0, 27.686]], "elements": ["Ni", "Ni", "Ni", "Ni", "Ni", "Ni", "Ni", "Ni", "Si", "Si", "Si", "Si", "Si", "Si", "Si", "Si", "Ni", "Ni", "Ni", "Ni", "Ni", "Ni", "Ni", "Ni", "Ni", "Ni", "Ni", "Ni", "Ni", "Ni", "Ni", "Ni", "Si", "Si", "Si", "Si", "Si", "Si", "Si", "Si", "Ni", "Ni", "Ni", "Ni", "Ni", "Ni", "Ni", "Ni", "Ni", "Ni", "Ni", "Ni", "Ni", "Ni", "Ni", "Ni", "Si", "Si", "Si", "Si", "Si", "Si", "Si", "Si", "Ni", "Ni", "Ni", "Ni", "Ni", "Ni", "Ni", "Ni", "Ni", "Ni", "Ni", "Ni", "Ni", "Ni", "Ni", "Ni", "Si", "Si", "Si", "Si", "Si", "Si", "Si", "Si", "Ni", "Ni", "Ni", "Ni", "Ni", "Ni", "Ni", "Ni", "Ni", "Ni", "Ni", "Ni", "Ni", "Ni", "Ni", "Ni", "Ni", "Ni", "Ni", "Ni", "Ni", "Ni", "Ni", "Ni", "Ni", "Ni", "Ni", "Ni", "Ni", "Ni", "Ni", "Ni", "Ni", "Ni", "Ni", "Ni", "Ni", "Ni", "Ni", "Ni", "Ni", "Ni", "Ni", "Ni", "Ni", "Ni", "Ni", "Ni", "Ni", "Ni", "Ni", "Ni", "Ni", "Ni", "Ni", "Ni", "Ni", "Ni", "Ni", "Ni", "Ni", "Ni", "Ni", "Ni", "Ni", "Ni", "Ni", "Ni", "Ni", "Ni", "Ni", "Ni", "Ni", "Ni", "Ni", "Ni", "Ni", "Ni", "Ni", "Ni", "Ni", "Ni", "Ni", "Ni", "Ni", "Ni", "Ni", "Ni"], "positions_angstrom": [[-2.773, 9.152, 5.5], [0.921, 2.156, 5.5], [0.921, 9.152, 5.5], [4.614, 9.152, 5.5], [4.614, 6.636, 6.156], [0.921, 6.636, 6.156], [-6.466, 6.636, 6.156], [-2.772, 6.636, 6.156], [-2.772, 11.343, 6.143], [0.921, 4.346, 6.143], [0.921, 11.343, 6.143], [-2.772, 4.346, 6.143], [-0.926, 7.923, 6.118], [-4.619, 7.923, 6.118], [2.767, 7.923, 6.118], [-0.926, 0.926, 6.118], [-0.926, 10.128, 6.807], [2.768, 3.131, 6.807], [2.768, 10.128, 6.807], [-0.926, 3.131, 6.807], [-0.926, 12.535, 7.31], [2.768, 5.539, 7.31], [-4.619, 5.539, 7.31], [-0.926, 5.539, 7.31], [-2.772, 8.48, 7.817], [0.922, 1.484, 7.817], [0.922, 8.48, 7.817], [4.615, 8.48, 7.817], [-2.771, 10.957, 8.434], [0.922, 3.96, 8.434], [0.922, 10.957, 8.434], [-2.771, 3.96, 8.434], [4.614, 6.26, 8.528], [0.921, 6.26, 8.528], [-6.465, 6.26, 8.528], [-2.772, 6.26, 8.528], [-0.924, 9.693, 9.004], [2.769, 2.696, 9.004], [2.769, 9.693, 9.004], [-0.924, 2.696, 9.004], [-0.925, 7.434, 9.233], [-4.618, 7.434, 9.233], [2.768, 7.434, 9.233], [6.461, 7.434, 9.233], [-0.923, 11.942, 9.813], [2.77, 4.945, 9.813], [-4.616, 4.945, 9.813], [-0.923, 4.945, 9.813], [-2.764, 9.1, 10.301], [0.925, 2.056, 10.297], [0.918, 9.098, 10.308], [4.609, 9.083, 10.309], [4.626, 6.575, 10.78], [0.909, 6.583, 10.825], [-6.461, 6.568, 10.77], [-2.786, 6.581, 10.761], [-2.76, 11.314, 11.148], [0.922, 4.297, 11.011], [0.923, 11.317, 11.114], [-2.777, 4.317, 11.115], [-0.949, 7.8, 11.494], [-4.622, 7.76, 11.518], [2.782, 7.797, 11.495], [6.456, 7.782, 11.506], [-0.935, 10.056, 11.805], [2.768, 3.034, 11.75], [2.778, 10.063, 11.793], [-0.923, 3.038, 11.728], [-0.902, 12.614, 12.212], [2.804, 5.576, 12.163], [-4.607, 5.571, 12.202], [-1.014, 5.61, 12.211], [-2.786, 8.367, 12.756], [0.913, 1.326, 12.78], [0.917, 8.409, 12.746], [4.602, 8.374, 12.8], [-2.814, 10.745, 13.376], [0.897, 3.806, 13.19], [0.911, 10.846, 13.317], [-2.665, 3.825, 13.33], [4.58, 6.038, 13.859], [0.896, 6.131, 13.536], [0.932, 13.068, 14.041], [-2.723, 6.046, 14.023], [-0.894, 9.687, 14.157], [2.629, 2.504, 14.087], [2.772, 9.484, 14.066], [-0.8, 2.666, 14.152], [-0.944, 7.42, 14.084], [-4.597, 7.262, 14.026], [2.741, 7.254, 14.019], [6.439, 7.396, 14.116], [-0.968, 11.931, 14.455], [2.655, 4.779, 14.388], [-4.58, 4.703, 14.41], [-0.77, 4.955, 14.488], [-3.656, 9.753, 16.063], [-1.117, 6.454, 16.305], [-1.373, 8.908, 16.208], [-1.903, 11.337, 16.376], [1.43, 3.462, 15.996], [1.134, 5.997, 15.92], [0.91, 8.5, 15.32], [0.414, 10.796, 16.079], [0.014, 13.254, 16.211], [3.351, 5.261, 16.397], [2.914, 7.684, 16.299], [2.646, 10.115, 16.254], [2.222, 12.665, 16.307], [-5.539, 8.07, 16.09], [5.126, 6.815, 16.105], [4.713, 9.215, 15.431], [-2.908, 4.818, 16.105], [-3.262, 7.303, 16.069], [-0.462, 1.595, 16.214], [-0.805, 3.888, 16.419], [-4.184, 8.414, 18.135], [-1.594, 5.213, 18.245], [-1.966, 7.67, 18.206], [-2.347, 10.067, 18.237], [0.986, 2.17, 18.124], [0.66, 4.651, 18.116], [0.287, 7.097, 18.087], [-0.09, 9.5, 18.145], [-0.466, 11.907, 18.195], [2.83, 3.833, 18.18], [2.459, 6.346, 18.238], [2.098, 8.795, 18.205], [1.742, 11.234, 18.196], [1.364, 13.722, 18.208], [4.707, 5.619, 18.257], [4.334, 8.09, 18.13], [3.975, 10.517, 18.162], [-3.785, 5.979, 18.183], [6.516, 7.329, 18.216], [-1.255, 2.721, 18.279], [-4.674, 7.096, 20.183], [-2.089, 3.947, 20.183], [-2.458, 6.396, 20.183], [-2.828, 8.845, 20.183], [0.496, 0.799, 20.183], [0.127, 3.248, 20.183], [-0.243, 5.697, 20.183], [-0.612, 8.145, 20.183], [-0.981, 10.594, 20.183], [2.343, 2.548, 20.183], [1.973, 4.997, 20.183], [1.604, 7.446, 20.183], [1.235, 9.894, 20.183], [0.865, 12.343, 20.183], [4.189, 4.297, 20.183], [3.82, 6.746, 20.183], [3.451, 9.195, 20.183], [3.081, 11.644, 20.183], [6.036, 6.046, 20.183], [5.667, 8.495, 20.183], [-3.69, 9.894, 22.184], [-1.104, 6.746, 22.184], [-1.474, 9.195, 22.184], [-1.843, 11.644, 22.184], [1.481, 3.598, 22.184], [1.112, 6.046, 22.184], [0.742, 8.495, 22.184], [0.373, 10.944, 22.184], [0.004, 13.393, 22.184], [3.328, 5.347, 22.184], [2.958, 7.796, 22.184], [2.589, 10.244, 22.184], [2.22, 12.693, 22.184], [-5.536, 8.145, 22.184], [5.174, 7.096, 22.184], [4.805, 9.545, 22.184], [-2.951, 4.997, 22.184], [-3.32, 7.446, 22.184], [-0.366, 1.848, 22.184], [-0.735, 4.297, 22.184]]}, "notes_on_the_results": {"warnings": ["By PET-MAD's energies of known phases, these two would react, by 0.08 eV an atom. This is their contact before any new phase has grown."]}, "run_times": ["search of a film's placings with PET-MAD (176 atoms): 135 s on 16 vCPUs (AMD EPYC).", "r²SCAN+rVV10 relaxation of a slab (176 atoms): 1,438 s on 60 vCPUs (AMD EPYC).", "r²SCAN+rVV10 relaxation of a slab, 6 runs (80 to 96 atoms): 105 to 5,134 s each on 16 vCPUs (AMD EPYC, Intel Xeon)."]}